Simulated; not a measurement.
{"formula": "CrFeGe2", "space_group": "P2_1", "property": "Bader charges", "method": {"name": "r²SCAN, with Bader's analysis of the density", "program": "our DFT code", "known_error": "In our tests on over 100 crystals, our DFT code's and VASP's mean charges of an element differed by 0.01 e in the median, and by about 0.3 e at most, in perchlorates, where our DFT code's match a calculation with all the electrons."}, "notes": ["Sites are numbered by element in the order of the structure's list, and are given only where an element's atoms differ by 0.05 e or more.", "A Bader charge is not an oxidation state: in a salt it's usually smaller, and in an alloy it also counts how the atoms share the space.", "Our own script averages the atoms' charges, and gives any maximum of the density on a bond between two like atoms of a non-metal or metalloid to those atoms.", "Electrons between the atoms, as in an electride, count as an atom's unless the density has a maximum there.", "The remaining notes are on the crystal's structure and ground state.", "r²SCAN puts the magnetic metals Cr, Fe and Co too low in energy beside many of their compounds, so one that has been made can seem unstable, most of all where that element is among its competing phases.", "r²SCAN can give a metal moments that are too large, or that the real one lacks, and can choose the wrong order."], "values": {"mean_charges_e": {"Cr": 0.62, "Fe": 0.16, "Ge": -0.39}, "charges_of_unlike_sites_e": {"Ge1": -0.37, "Ge2": -0.42}, "mean_basin_volumes_Å3": {"Cr": 10.9, "Fe": 11.8, "Ge": 15.6}}, "structure": {"cell": {"a": 4.727, "b": 4.8, "c": 4.746, "beta": 91.26}, "sites": [["Cr", "2a", 0.1485, 0, 0.1198], ["Fe", "2a", 0.3662, 0.7252, 0.618], ["Ge", "2a", 0.1573, 0.2038, 0.5969], ["Ge", "2a", 0.3399, 0.5184, 0.0953]], "relaxed_in": "r²SCAN", "starting_structure": "a calculated one from the Materials Project"}, "ground_state": {"method": "r²SCAN", "program": "our DFT code", "energy_above_hull_meV_per_atom": 93, "magnetic_order": "ferromagnetic"}, "run_times": {"this_property": ["Our DFT code, r²SCAN single point with Bader charges (8 atoms, 864 k-points, spin-polarised): 99 s on 16 vCPUs (AMD EPYC)."]}}